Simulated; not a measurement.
{"material": "amorphous Ta₀.₆Y₀.₄O₂.₁ on 4H-SiC", "family": "amorphous insulators on GaN and silicon carbide", "design": {"channel": "4H-SiC", "host": "Ta", "guest": "Y", "share": 0.4, "nitrogen": 0}, "what": "one periodic stack of amorphous Ta₀.₆Y₀.₄O₂.₁ and 4H-SiC(0001), with two interfaces", "formula": "Ta18Y12C120H24O75Si120", "method": "Quenched from the melt with the learned potential PET-MAD, and partly relaxed in r²SCAN with the channel's inner planes held. The barriers use this stack's line-up, HSE06 edges for the channel, and dielectric-dependent PBE0 edges for the vibrating glass. The channel is two mirrored halves, whose backs are capped with hydrogen and face each other across a gap.", "check_against_measurements": {"summary": "Barriers for holes were compared with 18 photoemission values from three groups, mostly of simple oxides on GaN. A change of insulator within one group's values was 0.63 eV off, against 1.03 eV for predicting no change, but among the metal oxides alone it was hardly better than predicting no change. Barriers for electrons failed the same check (1.6 eV off, no better than no change), and oxynitrides, the interface's own dipole and the other properties are unchecked.", "properties": {"barrier for holes": {"bar": "missed, with an error in a change of 0.63 eV, where 0.5 was allowed and predicting no change gives 1.03", "least_change_taken_as_resolved": "0.65 eV"}}, "failed": {"barrier for electrons": "an error in a change of 1.63 eV, against a bar of 0.50 and 1.60 for predicting no change"}}, "known_limit": "Against 12 measured cases on GaN and SiC, ten of this method's conduction edges were within about 0.8 eV, as often high as low. MgO's was about 3 eV too low, and that of an oxide of Al and Ti 1.5 eV too high. So a change in the barrier for electrons between insulators was no better than predicting none.", "caveats": ["By our own rule, a cell is partly crystallised if its cations' strongest Bragg peak is over half a perfect crystal's. Glassy ones have 0.15 to 0.4 of it, and some lie between.", "The hybrid's gaps of these glasses can miss those of real films by about 2 eV either way. Silica's is 9.9 eV against a measured 8.9 (Afanas'ev and Stesmans, 2000), and MgO's barriers on GaN are 2.3 eV for holes and 0.1 for electrons, against a measured 1.2 and 2.8 (Supardan and colleagues, 2019)."], "quench_ps": 13.8, "partly_crystallised": false, "strongest_bragg_peak_of_the_cations": 0.313, "barriers_ev": {"electrons": -0.125, "holes": 2.748}, "r2scan_gap_at_one_k_point_ev": 1.823, "largest_force_left_ev_angstrom": 0.061, "structure_from_learned_potential": {"lattice_angstrom": [[9.228, 5.328, 0.0], [-9.228, 5.328, 0.0], [0.0, 0.0, 46.701]], "sites_fractional": [["Si", 0.9996, 0.5007, 0.5859], ["Si", 0.1703, 0.8351, 0.5875], ["Si", 0.0037, 0.0011, 0.5874], ["Si", 0.1661, 0.3348, 0.5867], ["Si", 0.3288, 0.6654, 0.5863], ["Si", 0.3367, 0.1743, 0.587], ["Si", 0.5025, 0.5056, 0.585], ["Si", 0.6672, 0.8358, 0.5841], ["Si", 0.5002, 0.9996, 0.5886], ["Si", 0.6662, 0.339, 0.5868], ["Si", 0.835, 0.6729, 0.5879], ["Si", 0.8372, 0.167, 0.5865], ["C", 0.1656, 0.6677, 0.5726], ["C", 0.3366, 0.005, 0.5745], ["C", 0.1684, 0.1695, 0.5737], ["C", 0.3331, 0.5009, 0.5732], ["C", 0.4973, 0.834, 0.5733], ["C", 0.5018, 0.3377, 0.5725], ["C", 0.6691, 0.6694, 0.5723], ["C", 0.8367, 0.0018, 0.5728], ["C", 0.6676, 0.1691, 0.5749], ["C", 0.8332, 0.5039, 0.5741], ["C", 0.0028, 0.8349, 0.5738], ["C", 0.0006, 0.3341, 0.5726], ["Si", 0.1663, 0.6669, 0.5327], ["Si", 0.334, 0.0009, 0.5336], ["Si", 0.1668, 0.167, 0.5331], ["Si", 0.3329, 0.5, 0.5328], ["Si", 0.4989, 0.8336, 0.5329], ["Si", 0.5003, 0.3338, 0.5325], ["Si", 0.6675, 0.667, 0.5324], ["Si", 0.8345, 0.0005, 0.5327], ["Si", 0.6664, 0.1669, 0.5335], ["Si", 0.8332, 0.501, 0.5332], ["Si", 0.0003, 0.8333, 0.5333], ["Si", 0.0001, 0.3332, 0.5327], ["C", 0.1667, 0.5, 0.5195], ["C", 0.3333, 0.8333, 0.5195], ["C", 0.1667, 1.0, 0.5195], ["C", 0.3333, 0.3333, 0.5195], ["C", 0.5, 0.6667, 0.5195], ["C", 0.5, 0.1667, 0.5195], ["C", 0.6667, 0.5, 0.5195], ["C", 0.8333, 0.8333, 0.5195], ["C", 0.6667, 1.0, 0.5195], ["C", 0.8333, 0.3333, 0.5195], ["C", 0.0, 0.6667, 0.5195], ["C", 0.0, 0.1667, 0.5195], ["Si", 0.1667, 0.5, 0.479], ["Si", 0.3333, 0.8333, 0.479], ["Si", 0.1667, 1.0, 0.479], ["Si", 0.3333, 0.3333, 0.479], ["Si", 0.5, 0.6667, 0.479], ["Si", 0.5, 0.1667, 0.479], ["Si", 0.6667, 0.5, 0.479], ["Si", 0.8333, 0.8333, 0.479], ["Si", 0.6667, 1.0, 0.479], ["Si", 0.8333, 0.3333, 0.479], ["Si", 0.0, 0.6667, 0.479], ["Si", 0.0, 0.1667, 0.479], ["C", 0.1667, 0.6667, 0.4655], ["C", 0.3333, 0.0, 0.4655], ["C", 0.1667, 0.1667, 0.4655], ["C", 0.3333, 0.5, 0.4655], ["C", 0.5, 0.8333, 0.4655], ["C", 0.5, 0.3333, 0.4655], ["C", 0.6667, 0.6667, 0.4655], ["C", 0.8333, 0.0, 0.4655], ["C", 0.6667, 0.1667, 0.4655], ["C", 0.8333, 0.5, 0.4655], ["C", 0.0, 0.8333, 0.4655], ["C", 0.0, 0.3333, 0.4655], ["Si", 0.1667, 0.6667, 0.4251], ["Si", 0.3333, 0.0, 0.4251], ["Si", 0.1667, 0.1667, 0.4251], ["Si", 0.3333, 0.5, 0.4251], ["Si", 0.5, 0.8333, 0.4251], ["Si", 0.5, 0.3333, 0.4251], ["Si", 0.6667, 0.6667, 0.4251], ["Si", 0.8333, 0.0, 0.4251], ["Si", 0.6667, 0.1667, 0.4251], ["Si", 0.8333, 0.5, 0.4251], ["Si", 0.0, 0.8333, 0.4251], ["Si", 0.0, 0.3333, 0.4251], ["C", 1.0, 0.5, 0.4117], ["C", 0.1667, 0.8333, 0.4117], ["C", 0.0, 0.0, 0.4117], ["C", 0.1667, 0.3333, 0.4117], ["C", 0.3333, 0.6667, 0.4117], ["C", 0.3333, 0.1667, 0.4117], ["C", 0.5, 0.5, 0.4117], ["C", 0.6667, 0.8333, 0.4117], ["C", 0.5, 1.0, 0.4117], ["C", 0.6667, 0.3333, 0.4117], ["C", 0.8333, 0.6667, 0.4117], ["C", 0.8333, 0.1667, 0.4117], ["Si", 1.0, 0.5, 0.3711], ["Si", 0.1667, 0.8333, 0.3711], ["Si", 0.0, 0.0, 0.3711], ["Si", 0.1667, 0.3333, 0.3711], ["Si", 0.3333, 0.6667, 0.3711], ["Si", 0.3333, 0.1667, 0.3711], ["Si", 0.5, 0.5, 0.3711], ["Si", 0.6667, 0.8333, 0.3711], ["Si", 0.5, 1.0, 0.3711], ["Si", 0.6667, 0.3333, 0.3711], ["Si", 0.8333, 0.6667, 0.3711], ["Si", 0.8333, 0.1667, 0.3711], ["C", 0.1667, 0.6667, 0.3576], ["C", 0.3333, 0.0, 0.3576], ["C", 0.1667, 0.1667, 0.3576], ["C", 0.3333, 0.5, 0.3576], ["C", 0.5, 0.8333, 0.3576], ["C", 0.5, 0.3333, 0.3576], ["C", 0.6667, 0.6667, 0.3576], ["C", 0.8333, 0.0, 0.3576], ["C", 0.6667, 0.1667, 0.3576], ["C", 0.8333, 0.5, 0.3576], ["C", 0.0, 0.8333, 0.3576], ["C", 0.0, 0.3333, 0.3576], ["H", 0.1667, 0.6667, 0.3347], ["H", 0.3333, 0.0, 0.3347], ["H", 0.1667, 0.1667, 0.3347], ["H", 0.3333, 0.5, 0.3347], ["H", 0.5, 0.8333, 0.3347], ["H", 0.5, 0.3333, 0.3347], ["H", 0.6667, 0.6667, 0.3347], ["H", 0.8333, 0.0, 0.3347], ["H", 0.6667, 0.1667, 0.3347], ["H", 0.8333, 0.5, 0.3347], ["H", 0.0, 0.8333, 0.3347], ["H", 0.0, 0.3333, 0.3347], ["Si", 0.999, 0.4989, 0.9989], ["Si", 0.1715, 0.839, 0.998], ["Si", 0.9998, 0.0008, 0.9978], ["Si", 0.1661, 0.3328, 0.9995], ["Si", 0.3325, 0.666, 0.9989], ["Si", 0.3319, 0.1705, 0.9998], ["Si", 0.5055, 0.5009, 0.001], ["Si", 0.6651, 0.8308, 0.9992], ["Si", 0.4998, 0.0009, 0.001], ["Si", 0.6658, 0.3323, 0.0005], ["Si", 0.8344, 0.6656, 0.0], ["Si", 0.8315, 0.1624, 0.998], ["C", 0.1668, 0.6682, 0.0124], ["C", 0.3336, 0.003, 0.0134], ["C", 0.1647, 0.167, 0.0134], ["C", 0.3353, 0.5001, 0.0125], ["C", 0.4983, 0.8318, 0.0133], ["C", 0.5009, 0.3336, 0.0141], ["C", 0.6693, 0.6674, 0.0137], ["C", 0.8323, 0.9983, 0.0127], ["C", 0.6686, 0.1673, 0.0131], ["C", 0.8332, 0.4989, 0.0134], ["C", 0.0017, 0.834, 0.0117], ["C", 0.9984, 0.3315, 0.0123], ["Si", 0.1668, 0.6674, 0.0532], ["Si", 0.3328, 0.0002, 0.0537], ["Si", 0.1659, 0.1665, 0.0536], ["Si", 0.3336, 0.5, 0.0535], ["Si", 0.4994, 0.8328, 0.0536], ["Si", 0.5001, 0.3332, 0.0542], ["Si", 0.6674, 0.6671, 0.054], ["Si", 0.8334, 1.0, 0.0532], ["Si", 0.6676, 0.1669, 0.0537], ["Si", 0.8335, 0.4999, 0.0538], ["Si", 0.0005, 0.8337, 0.053], ["Si", 0.9994, 0.3325, 0.0532], ["C", 0.1667, 0.5, 0.0673], ["C", 0.3333, 0.8333, 0.0673], ["C", 0.1667, 1.0, 0.0673], ["C", 0.3333, 0.3333, 0.0673], ["C", 0.5, 0.6667, 0.0673], ["C", 0.5, 0.1667, 0.0673], ["C", 0.6667, 0.5, 0.0673], ["C", 0.8333, 0.8333, 0.0673], ["C", 0.6667, 1.0, 0.0673], ["C", 0.8333, 0.3333, 0.0673], ["C", 0.0, 0.6667, 0.0673], ["C", 0.0, 0.1667, 0.0673], ["Si", 0.1667, 0.5, 0.1078], ["Si", 0.3333, 0.8333, 0.1078], ["Si", 0.1667, 1.0, 0.1078], ["Si", 0.3333, 0.3333, 0.1078], ["Si", 0.5, 0.6667, 0.1078], ["Si", 0.5, 0.1667, 0.1078], ["Si", 0.6667, 0.5, 0.1078], ["Si", 0.8333, 0.8333, 0.1078], ["Si", 0.6667, 1.0, 0.1078], ["Si", 0.8333, 0.3333, 0.1078], ["Si", 0.0, 0.6667, 0.1078], ["Si", 0.0, 0.1667, 0.1078], ["C", 0.1667, 0.6667, 0.1213], ["C", 0.3333, 0.0, 0.1213], ["C", 0.1667, 0.1667, 0.1213], ["C", 0.3333, 0.5, 0.1213], ["C", 0.5, 0.8333, 0.1213], ["C", 0.5, 0.3333, 0.1213], ["C", 0.6667, 0.6667, 0.1213], ["C", 0.8333, 0.0, 0.1213], ["C", 0.6667, 0.1667, 0.1213], ["C", 0.8333, 0.5, 0.1213], ["C", 0.0, 0.8333, 0.1213], ["C", 0.0, 0.3333, 0.1213], ["Si", 0.1667, 0.6667, 0.1618], ["Si", 0.3333, 0.0, 0.1618], ["Si", 0.1667, 0.1667, 0.1618], ["Si", 0.3333, 0.5, 0.1618], ["Si", 0.5, 0.8333, 0.1618], ["Si", 0.5, 0.3333, 0.1618], ["Si", 0.6667, 0.6667, 0.1618], ["Si", 0.8333, 0.0, 0.1618], ["Si", 0.6667, 0.1667, 0.1618], ["Si", 0.8333, 0.5, 0.1618], ["Si", 0.0, 0.8333, 0.1618], ["Si", 0.0, 0.3333, 0.1618], ["C", 1.0, 0.5, 0.1751], ["C", 0.1667, 0.8333, 0.1751], ["C", 0.0, 0.0, 0.1751], ["C", 0.1667, 0.3333, 0.1751], ["C", 0.3333, 0.6667, 0.1751], ["C", 0.3333, 0.1667, 0.1751], ["C", 0.5, 0.5, 0.1751], ["C", 0.6667, 0.8333, 0.1751], ["C", 0.5, 1.0, 0.1751], ["C", 0.6667, 0.3333, 0.1751], ["C", 0.8333, 0.6667, 0.1751], ["C", 0.8333, 0.1667, 0.1751], ["Si", 1.0, 0.5, 0.2157], ["Si", 0.1667, 0.8333, 0.2157], ["Si", 0.0, 0.0, 0.2157], ["Si", 0.1667, 0.3333, 0.2157], ["Si", 0.3333, 0.6667, 0.2157], ["Si", 0.3333, 0.1667, 0.2157], ["Si", 0.5, 0.5, 0.2157], ["Si", 0.6667, 0.8333, 0.2157], ["Si", 0.5, 1.0, 0.2157], ["Si", 0.6667, 0.3333, 0.2157], ["Si", 0.8333, 0.6667, 0.2157], ["Si", 0.8333, 0.1667, 0.2157], ["C", 0.1667, 0.6667, 0.2292], ["C", 0.3333, 0.0, 0.2292], ["C", 0.1667, 0.1667, 0.2292], ["C", 0.3333, 0.5, 0.2292], ["C", 0.5, 0.8333, 0.2292], ["C", 0.5, 0.3333, 0.2292], ["C", 0.6667, 0.6667, 0.2292], ["C", 0.8333, 0.0, 0.2292], ["C", 0.6667, 0.1667, 0.2292], ["C", 0.8333, 0.5, 0.2292], ["C", 0.0, 0.8333, 0.2292], ["C", 0.0, 0.3333, 0.2292], ["H", 0.1667, 0.6667, 0.2521], ["H", 0.3333, 0.0, 0.2521], ["H", 0.1667, 0.1667, 0.2521], ["H", 0.3333, 0.5, 0.2521], ["H", 0.5, 0.8333, 0.2521], ["H", 0.5, 0.3333, 0.2521], ["H", 0.6667, 0.6667, 0.2521], ["H", 0.8333, 0.0, 0.2521], ["H", 0.6667, 0.1667, 0.2521], ["H", 0.8333, 0.5, 0.2521], ["H", 0.0, 0.8333, 0.2521], ["H", 0.0, 0.3333, 0.2521], ["Ta", 0.5271, 0.6391, 0.8463], ["O", 0.8298, 0.688, 0.6231], ["O", 0.7293, 0.7678, 0.8486], ["O", 0.3573, 0.211, 0.6217], ["O", 0.8112, 0.4802, 0.9135], ["Ta", 0.435, 0.0993, 0.7642], ["O", 0.6078, 0.1541, 0.7456], ["O", 0.8185, 0.6434, 0.9645], ["O", 0.0034, 0.0105, 0.9634], ["Y", 0.6816, 0.176, 0.6485], ["O", 0.6592, 0.342, 0.9649], ["O", 0.3901, 0.8696, 0.9164], ["O", 0.3525, 0.154, 0.7299], ["O", 0.9084, 0.3531, 0.7924], ["Y", 0.367, 0.8013, 0.6571], ["O", 0.6516, 0.8208, 0.9648], ["O", 0.4116, 0.7077, 0.7259], ["O", 0.9465, 0.7964, 0.8816], ["O", 0.5148, 0.2142, 0.6711], ["O", 0.2003, 0.5191, 0.7713], ["O", 0.5409, 0.5897, 0.8066], ["O", 0.0073, 0.3262, 0.672], ["O", 0.6538, 0.3444, 0.6225], ["Ta", 0.4982, 0.3589, 0.6476], ["O", 0.6169, 0.1476, 0.9131], ["O", 0.8248, 0.1484, 0.9625], ["O", 0.9308, 0.2808, 0.9027], ["O", 0.9985, 0.4881, 0.6205], ["Y", 0.0455, 0.8461, 0.6553], ["Ta", 0.3614, 0.7606, 0.8838], ["Y", 0.448, 0.5546, 0.6997], ["Y", 0.3489, 0.4861, 0.9374], ["O", 0.5056, 0.0086, 0.9662], ["Ta", 0.1593, 0.1176, 0.8144], ["O", 0.1662, 0.7307, 0.8744], ["Y", 0.3904, 0.0729, 0.9356], ["O", 0.1031, 0.6407, 0.667], ["O", 0.1587, 0.3417, 0.6222], ["Ta", 0.998, 0.5968, 0.7022], ["O", 0.3299, 0.906, 0.7537], ["Ta", 0.6799, 0.4957, 0.9407], ["O", 0.5056, 0.992, 0.6241], ["Ta", 0.0563, 0.3235, 0.7798], ["O", 0.2575, 0.3278, 0.7899], ["O", 0.2015, 0.8088, 0.8195], ["Ta", 0.3503, 0.2745, 0.8851], ["O", 0.8371, 0.4121, 0.7037], ["Ta", 0.3967, 0.8737, 0.8196], ["O", 0.2845, 0.5586, 0.6733], ["Ta", 0.7749, 0.7998, 0.8899], ["Y", 0.1495, 0.6637, 0.938], ["O", 0.5542, 0.3313, 0.7856], ["O", 0.4597, 0.9332, 0.8571], ["O", 0.1186, 0.649, 0.7341], ["O", 0.4945, 0.0584, 0.8018], ["Ta", 0.7757, 0.3022, 0.8965], ["Y", 0.9543, 0.1051, 0.6577], ["O", 0.9981, 0.5023, 0.9642], ["Y", 0.0074, 0.167, 0.9345], ["O", 0.1684, 0.338, 0.9639], ["O", 0.4291, 0.7786, 0.788], ["Ta", 0.0439, 0.7649, 0.849], ["Y", 0.636, 0.9651, 0.9367], ["O", 0.9024, 0.6011, 0.8319], ["O", 0.0523, 0.9334, 0.831], ["O", 0.9412, 0.7265, 0.6967], ["O", 0.3221, 0.6519, 0.9634], ["O", 0.523, 0.5038, 0.9652], ["O", 0.1894, 0.8514, 0.9626], ["O", 0.0073, 0.1513, 0.8032], ["O", 0.2742, 0.2257, 0.8449], ["O", 0.9924, 0.2478, 0.7444], ["O", 0.3345, 0.1829, 0.9655], ["O", 0.8448, 0.8678, 0.6666], ["O", 0.2145, 0.2933, 0.9057], ["O", 0.2916, 0.9425, 0.6794], ["O", 0.6827, 0.6489, 0.915], ["O", 0.7378, 0.3008, 0.8573], ["O", 0.1828, 0.8365, 0.6219], ["O", 0.5149, 0.5137, 0.6205], ["Ta", 0.1289, 0.4703, 0.6478], ["O", 0.6197, 0.5385, 0.6699], ["O", 0.3086, 0.6511, 0.6211], ["Y", 0.7538, 0.3796, 0.8159], ["O", 0.4976, 0.3619, 0.915], ["O", 0.5483, 0.7494, 0.6699], ["O", 0.4758, 0.4885, 0.7437], ["Ta", 0.3019, 0.7098, 0.7548], ["Ta", 0.685, 0.7245, 0.6492], ["O", 0.4815, 0.4686, 0.8634], ["O", 0.3566, 0.3242, 0.6767], ["O", 0.6665, 0.8319, 0.6187], ["Ta", 0.3168, 0.1223, 0.6911], ["O", 0.8235, 0.9727, 0.9076], ["O", 0.5495, 0.7554, 0.8843], ["O", 0.2669, 0.5856, 0.9056], ["O", 0.262, 0.0878, 0.7861], ["O", 0.0149, 0.0044, 0.622], ["Ta", 0.4546, 0.4339, 0.7808], ["O", 0.1276, 0.065, 0.6792], ["Y", 0.7985, 0.2094, 0.7204], ["O", 0.8415, 0.1607, 0.6214], ["O", 0.3106, 0.0911, 0.8922], ["O", 0.3709, 0.6764, 0.8409], ["O", 0.7509, 0.0889, 0.6815]]}, "structure_after_r2scan": {"lattice_angstrom": [[9.228, 5.328, 0.0], [-9.228, 5.328, 0.0], [0.0, 0.0, 46.701]], "sites_fractional": [["Si", 0.9986, 0.4992, 0.5861], ["Si", 0.1698, 0.8339, 0.5877], ["Si", 0.0028, 0.9996, 0.5876], ["Si", 0.1652, 0.3331, 0.5866], ["Si", 0.3276, 0.6631, 0.5863], ["Si", 0.3355, 0.1728, 0.587], ["Si", 0.5017, 0.5044, 0.5851], ["Si", 0.6664, 0.8348, 0.5844], ["Si", 0.4987, 0.9976, 0.5884], ["Si", 0.6656, 0.3377, 0.5869], ["Si", 0.8343, 0.6716, 0.588], ["Si", 0.8367, 0.1657, 0.5865], ["C", 0.1648, 0.6665, 0.5729], ["C", 0.3356, 0.0038, 0.5746], ["C", 0.1672, 0.168, 0.5738], ["C", 0.3324, 0.4994, 0.5733], ["C", 0.4965, 0.8322, 0.5735], ["C", 0.5011, 0.3367, 0.5727], ["C", 0.6683, 0.6687, 0.5725], ["C", 0.8358, 0.0004, 0.5729], ["C", 0.6669, 0.1679, 0.5752], ["C", 0.8327, 0.5028, 0.5744], ["C", 0.0023, 0.8337, 0.574], ["C", 0.0, 0.3333, 0.5728], ["Si", 0.1661, 0.6667, 0.5328], ["Si", 0.3338, 0.0007, 0.5335], ["Si", 0.1666, 0.1667, 0.5331], ["Si", 0.3328, 0.4996, 0.5328], ["Si", 0.4986, 0.8331, 0.5329], ["Si", 0.5002, 0.3337, 0.5326], ["Si", 0.6674, 0.6668, 0.5325], ["Si", 0.8344, 0.0002, 0.5328], ["Si", 0.6664, 0.1667, 0.5335], ["Si", 0.8332, 0.5008, 0.5333], ["Si", 0.0003, 0.833, 0.5334], ["Si", 0.0001, 0.3331, 0.5327], ["C", 0.1667, 0.5, 0.5195], ["C", 0.3333, 0.8333, 0.5195], ["C", 0.1667, 1.0, 0.5195], ["C", 0.3333, 0.3333, 0.5195], ["C", 0.5, 0.6667, 0.5195], ["C", 0.5, 0.1667, 0.5195], ["C", 0.6667, 0.5, 0.5195], ["C", 0.8333, 0.8333, 0.5195], ["C", 0.6667, 1.0, 0.5195], ["C", 0.8333, 0.3333, 0.5195], ["C", 0.0, 0.6667, 0.5195], ["C", 0.0, 0.1667, 0.5195], ["Si", 0.1667, 0.5, 0.479], ["Si", 0.3333, 0.8333, 0.479], ["Si", 0.1667, 1.0, 0.479], ["Si", 0.3333, 0.3333, 0.479], ["Si", 0.5, 0.6667, 0.479], ["Si", 0.5, 0.1667, 0.479], ["Si", 0.6667, 0.5, 0.479], ["Si", 0.8333, 0.8333, 0.479], ["Si", 0.6667, 1.0, 0.479], ["Si", 0.8333, 0.3333, 0.479], ["Si", 0.0, 0.6667, 0.479], ["Si", 0.0, 0.1667, 0.479], ["C", 0.1667, 0.6667, 0.4655], ["C", 0.3333, 0.0, 0.4655], ["C", 0.1667, 0.1667, 0.4655], ["C", 0.3333, 0.5, 0.4655], ["C", 0.5, 0.8333, 0.4655], ["C", 0.5, 0.3333, 0.4655], ["C", 0.6667, 0.6667, 0.4655], ["C", 0.8333, 0.0, 0.4655], ["C", 0.6667, 0.1667, 0.4655], ["C", 0.8333, 0.5, 0.4655], ["C", 0.0, 0.8333, 0.4655], ["C", 0.0, 0.3333, 0.4655], ["Si", 0.1667, 0.6667, 0.4251], ["Si", 0.3333, 0.0, 0.4251], ["Si", 0.1667, 0.1667, 0.4251], ["Si", 0.3333, 0.5, 0.4251], ["Si", 0.5, 0.8333, 0.4251], ["Si", 0.5, 0.3333, 0.4251], ["Si", 0.6667, 0.6667, 0.4251], ["Si", 0.8333, 0.0, 0.4251], ["Si", 0.6667, 0.1667, 0.4251], ["Si", 0.8333, 0.5, 0.4251], ["Si", 0.0, 0.8333, 0.4251], ["Si", 0.0, 0.3333, 0.4251], ["C", 1.0, 0.5, 0.4117], ["C", 0.1667, 0.8333, 0.4117], ["C", 0.0, 0.0, 0.4117], ["C", 0.1667, 0.3333, 0.4117], ["C", 0.3333, 0.6667, 0.4117], ["C", 0.3333, 0.1667, 0.4117], ["C", 0.5, 0.5, 0.4117], ["C", 0.6667, 0.8333, 0.4117], ["C", 0.5, 1.0, 0.4117], ["C", 0.6667, 0.3333, 0.4117], ["C", 0.8333, 0.6667, 0.4117], ["C", 0.8333, 0.1667, 0.4117], ["Si", 1.0, 0.5, 0.3711], ["Si", 0.1667, 0.8333, 0.3711], ["Si", 0.0, 0.0, 0.3711], ["Si", 0.1667, 0.3333, 0.3711], ["Si", 0.3333, 0.6667, 0.3711], ["Si", 0.3333, 0.1667, 0.3711], ["Si", 0.5, 0.5, 0.3711], ["Si", 0.6667, 0.8333, 0.3711], ["Si", 0.5, 1.0, 0.3711], ["Si", 0.6667, 0.3333, 0.3711], ["Si", 0.8333, 0.6667, 0.3711], ["Si", 0.8333, 0.1667, 0.3711], ["C", 0.1667, 0.6667, 0.3576], ["C", 0.3333, 0.0, 0.3576], ["C", 0.1667, 0.1667, 0.3576], ["C", 0.3333, 0.5, 0.3576], ["C", 0.5, 0.8333, 0.3576], ["C", 0.5, 0.3333, 0.3576], ["C", 0.6667, 0.6667, 0.3576], ["C", 0.8333, 0.0, 0.3576], ["C", 0.6667, 0.1667, 0.3576], ["C", 0.8333, 0.5, 0.3576], ["C", 0.0, 0.8333, 0.3576], ["C", 0.0, 0.3333, 0.3576], ["H", 0.1667, 0.6667, 0.3347], ["H", 0.3333, 0.0, 0.3347], ["H", 0.1667, 0.1667, 0.3347], ["H", 0.3333, 0.5, 0.3347], ["H", 0.5, 0.8333, 0.3347], ["H", 0.5, 0.3333, 0.3347], ["H", 0.6667, 0.6667, 0.3347], ["H", 0.8333, 0.0, 0.3347], ["H", 0.6667, 0.1667, 0.3347], ["H", 0.8333, 0.5, 0.3347], ["H", 0.0, 0.8333, 0.3347], ["H", 0.0, 0.3333, 0.3347], ["Si", 0.9974, 0.4967, 0.9996], ["Si", 0.1697, 0.8355, 0.9987], ["Si", 0.9987, 0.999, 0.9983], ["Si", 0.1643, 0.3301, 0.0], ["Si", 0.3316, 0.6634, 0.9993], ["Si", 0.3315, 0.1684, 0.0003], ["Si", 0.504, 0.4995, 0.0018], ["Si", 0.6643, 0.8299, 0.9999], ["Si", 0.4986, 0.9987, 0.0015], ["Si", 0.6648, 0.3312, 0.0012], ["Si", 0.8327, 0.6637, 0.0006], ["Si", 0.8303, 0.1607, 0.9987], ["C", 0.1659, 0.666, 0.0126], ["C", 0.3324, 0.0007, 0.0136], ["C", 0.1642, 0.1651, 0.0135], ["C", 0.3338, 0.4979, 0.0128], ["C", 0.4971, 0.8301, 0.0135], ["C", 0.4997, 0.3321, 0.0144], ["C", 0.6683, 0.6664, 0.014], ["C", 0.8318, 0.9969, 0.0131], ["C", 0.6673, 0.1659, 0.0133], ["C", 0.8325, 0.4976, 0.0138], ["C", 0.0006, 0.8321, 0.0118], ["C", 0.9974, 0.3299, 0.0126], ["Si", 0.1667, 0.667, 0.0534], ["Si", 0.3326, 0.9998, 0.0538], ["Si", 0.1657, 0.1662, 0.0537], ["Si", 0.3333, 0.4995, 0.0537], ["Si", 0.4991, 0.8324, 0.0538], ["Si", 0.4998, 0.3329, 0.0543], ["Si", 0.6673, 0.667, 0.0541], ["Si", 0.8333, 0.9996, 0.0534], ["Si", 0.6673, 0.1667, 0.0538], ["Si", 0.8333, 0.4995, 0.054], ["Si", 0.0002, 0.8333, 0.0532], ["Si", 0.9991, 0.3321, 0.0534], ["C", 0.1667, 0.5, 0.0673], ["C", 0.3333, 0.8333, 0.0673], ["C", 0.1667, 1.0, 0.0673], ["C", 0.3333, 0.3333, 0.0673], ["C", 0.5, 0.6667, 0.0673], ["C", 0.5, 0.1667, 0.0673], ["C", 0.6667, 0.5, 0.0673], ["C", 0.8333, 0.8333, 0.0673], ["C", 0.6667, 1.0, 0.0673], ["C", 0.8333, 0.3333, 0.0673], ["C", 0.0, 0.6667, 0.0673], ["C", 0.0, 0.1667, 0.0673], ["Si", 0.1667, 0.5, 0.1078], ["Si", 0.3333, 0.8333, 0.1078], ["Si", 0.1667, 1.0, 0.1078], ["Si", 0.3333, 0.3333, 0.1078], ["Si", 0.5, 0.6667, 0.1078], ["Si", 0.5, 0.1667, 0.1078], ["Si", 0.6667, 0.5, 0.1078], ["Si", 0.8333, 0.8333, 0.1078], ["Si", 0.6667, 1.0, 0.1078], ["Si", 0.8333, 0.3333, 0.1078], ["Si", 0.0, 0.6667, 0.1078], ["Si", 0.0, 0.1667, 0.1078], ["C", 0.1667, 0.6667, 0.1213], ["C", 0.3333, 0.0, 0.1213], ["C", 0.1667, 0.1667, 0.1213], ["C", 0.3333, 0.5, 0.1213], ["C", 0.5, 0.8333, 0.1213], ["C", 0.5, 0.3333, 0.1213], ["C", 0.6667, 0.6667, 0.1213], ["C", 0.8333, 0.0, 0.1213], ["C", 0.6667, 0.1667, 0.1213], ["C", 0.8333, 0.5, 0.1213], ["C", 0.0, 0.8333, 0.1213], ["C", 0.0, 0.3333, 0.1213], ["Si", 0.1667, 0.6667, 0.1618], ["Si", 0.3333, 0.0, 0.1618], ["Si", 0.1667, 0.1667, 0.1618], ["Si", 0.3333, 0.5, 0.1618], ["Si", 0.5, 0.8333, 0.1618], ["Si", 0.5, 0.3333, 0.1618], ["Si", 0.6667, 0.6667, 0.1618], ["Si", 0.8333, 0.0, 0.1618], ["Si", 0.6667, 0.1667, 0.1618], ["Si", 0.8333, 0.5, 0.1618], ["Si", 0.0, 0.8333, 0.1618], ["Si", 0.0, 0.3333, 0.1618], ["C", 1.0, 0.5, 0.1751], ["C", 0.1667, 0.8333, 0.1751], ["C", 0.0, 0.0, 0.1751], ["C", 0.1667, 0.3333, 0.1751], ["C", 0.3333, 0.6667, 0.1751], ["C", 0.3333, 0.1667, 0.1751], ["C", 0.5, 0.5, 0.1751], ["C", 0.6667, 0.8333, 0.1751], ["C", 0.5, 1.0, 0.1751], ["C", 0.6667, 0.3333, 0.1751], ["C", 0.8333, 0.6667, 0.1751], ["C", 0.8333, 0.1667, 0.1751], ["Si", 1.0, 0.5, 0.2157], ["Si", 0.1667, 0.8333, 0.2157], ["Si", 0.0, 0.0, 0.2157], ["Si", 0.1667, 0.3333, 0.2157], ["Si", 0.3333, 0.6667, 0.2157], ["Si", 0.3333, 0.1667, 0.2157], ["Si", 0.5, 0.5, 0.2157], ["Si", 0.6667, 0.8333, 0.2157], ["Si", 0.5, 1.0, 0.2157], ["Si", 0.6667, 0.3333, 0.2157], ["Si", 0.8333, 0.6667, 0.2157], ["Si", 0.8333, 0.1667, 0.2157], ["C", 0.1667, 0.6667, 0.2292], ["C", 0.3333, 0.0, 0.2292], ["C", 0.1667, 0.1667, 0.2292], ["C", 0.3333, 0.5, 0.2292], ["C", 0.5, 0.8333, 0.2292], ["C", 0.5, 0.3333, 0.2292], ["C", 0.6667, 0.6667, 0.2292], ["C", 0.8333, 0.0, 0.2292], ["C", 0.6667, 0.1667, 0.2292], ["C", 0.8333, 0.5, 0.2292], ["C", 0.0, 0.8333, 0.2292], ["C", 0.0, 0.3333, 0.2292], ["H", 0.1667, 0.6667, 0.2521], ["H", 0.3333, 0.0, 0.2521], ["H", 0.1667, 0.1667, 0.2521], ["H", 0.3333, 0.5, 0.2521], ["H", 0.5, 0.8333, 0.2521], ["H", 0.5, 0.3333, 0.2521], ["H", 0.6667, 0.6667, 0.2521], ["H", 0.8333, 0.0, 0.2521], ["H", 0.6667, 0.1667, 0.2521], ["H", 0.8333, 0.5, 0.2521], ["H", 0.0, 0.8333, 0.2521], ["H", 0.0, 0.3333, 0.2521], ["Ta", 0.5216, 0.626, 0.8445], ["O", 0.8283, 0.6855, 0.6234], ["O", 0.7214, 0.7577, 0.848], ["O", 0.3543, 0.2077, 0.622], ["O", 0.7962, 0.4686, 0.9132], ["Ta", 0.4335, 0.0928, 0.7644], ["O", 0.6094, 0.1508, 0.7468], ["O", 0.816, 0.6402, 0.9651], ["O", 0.0021, 0.0082, 0.9638], ["Y", 0.6783, 0.1708, 0.6476], ["O", 0.6589, 0.3427, 0.9656], ["O", 0.3904, 0.8575, 0.9162], ["O", 0.3495, 0.1445, 0.7302], ["O", 0.9096, 0.3476, 0.7949], ["Y", 0.3642, 0.7995, 0.656], ["O", 0.6508, 0.8218, 0.9654], ["O", 0.4171, 0.7025, 0.7272], ["O", 0.9428, 0.7928, 0.8815], ["O", 0.514, 0.2112, 0.6713], ["O", 0.1994, 0.5103, 0.7717], ["O", 0.5389, 0.5799, 0.8048], ["O", 0.0075, 0.3236, 0.6722], ["O", 0.6527, 0.3422, 0.6229], ["Ta", 0.4963, 0.3555, 0.6471], ["O", 0.6049, 0.1437, 0.9146], ["O", 0.8224, 0.1453, 0.9633], ["O", 0.9141, 0.2698, 0.9035], ["O", 0.996, 0.486, 0.621], ["Y", 0.0423, 0.8421, 0.655], ["Ta", 0.3558, 0.7453, 0.8838], ["Y", 0.4457, 0.5502, 0.6989], ["Y", 0.3441, 0.4754, 0.9379], ["O", 0.5019, 0.003, 0.9667], ["Ta", 0.151, 0.1061, 0.8145], ["O", 0.1609, 0.7233, 0.8755], ["Y", 0.3714, 0.05, 0.9371], ["O", 0.1006, 0.6377, 0.6669], ["O", 0.1577, 0.338, 0.6224], ["Ta", 0.0002, 0.5963, 0.7023], ["O", 0.3305, 0.8982, 0.7552], ["Ta", 0.6754, 0.494, 0.9416], ["O", 0.5026, 0.9887, 0.624], ["Ta", 0.0507, 0.3141, 0.7802], ["O", 0.2507, 0.3184, 0.7909], ["O", 0.2006, 0.8029, 0.8208], ["Ta", 0.3448, 0.2701, 0.8856], ["O", 0.8371, 0.4141, 0.7054], ["Ta", 0.3952, 0.8675, 0.8197], ["O", 0.2795, 0.5564, 0.6742], ["Ta", 0.7684, 0.7955, 0.8893], ["Y", 0.1466, 0.6542, 0.9384], ["O", 0.5451, 0.321, 0.7853], ["O", 0.4599, 0.9204, 0.8571], ["O", 0.1208, 0.6445, 0.7342], ["O", 0.4944, 0.0532, 0.8023], ["Ta", 0.7604, 0.2918, 0.8963], ["Y", 0.9519, 0.1012, 0.6572], ["O", 0.996, 0.4987, 0.9649], ["Y", 0.0007, 0.1611, 0.9351], ["O", 0.1638, 0.3318, 0.9644], ["O", 0.4272, 0.7687, 0.7888], ["Ta", 0.0373, 0.7546, 0.8496], ["Y", 0.6348, 0.9643, 0.9374], ["O", 0.8962, 0.5881, 0.8335], ["O", 0.0444, 0.92, 0.8305], ["O", 0.9469, 0.7293, 0.6982], ["O", 0.3198, 0.6457, 0.9638], ["O", 0.5203, 0.5019, 0.966], ["O", 0.1872, 0.844, 0.9629], ["O", 0.9995, 0.1398, 0.8029], ["O", 0.254, 0.2096, 0.8463], ["O", 0.9823, 0.2396, 0.745], ["O", 0.3351, 0.1779, 0.9657], ["O", 0.8412, 0.8626, 0.6673], ["O", 0.2055, 0.2833, 0.9061], ["O", 0.2917, 0.9384, 0.6799], ["O", 0.69, 0.6547, 0.9163], ["O", 0.7182, 0.2868, 0.8571], ["O", 0.1829, 0.8343, 0.6223], ["O", 0.5135, 0.5126, 0.6208], ["Ta", 0.1278, 0.4671, 0.6474], ["O", 0.6187, 0.5359, 0.6698], ["O", 0.3057, 0.6448, 0.6212], ["Y", 0.7446, 0.3686, 0.816], ["O", 0.4881, 0.3742, 0.9155], ["O", 0.5456, 0.7459, 0.6699], ["O", 0.4654, 0.4753, 0.7427], ["Ta", 0.3019, 0.7009, 0.7551], ["Ta", 0.6828, 0.7215, 0.6489], ["O", 0.4781, 0.4543, 0.8612], ["O", 0.3565, 0.3206, 0.6768], ["O", 0.6656, 0.8324, 0.6191], ["Ta", 0.3156, 0.1177, 0.691], ["O", 0.8164, 0.9677, 0.9071], ["O", 0.5403, 0.735, 0.8839], ["O", 0.2585, 0.5732, 0.906], ["O", 0.2639, 0.0817, 0.7875], ["O", 0.0124, 0.9999, 0.6223], ["Ta", 0.4458, 0.4231, 0.7797], ["O", 0.1261, 0.0608, 0.6794], ["Y", 0.7953, 0.2068, 0.7198], ["O", 0.8413, 0.1595, 0.6215], ["O", 0.3141, 0.0911, 0.8934], ["O", 0.3637, 0.6619, 0.8413], ["O", 0.748, 0.0867, 0.6811]]}, "definitions": "The barrier for holes is the channel's valence edge less the insulator's, and that for electrons is the insulator's conduction edge less the channel's. By our own rule, the glass's valence edge passes over one filled level for every 20 anions, which in oxides usually puts it 0.2 to 0.7 eV under the highest, and with nitrogen can put it further. Its conduction edge passes over up to as many empty levels that are spread over fewer than ten atoms.", "run_times": ["r²SCAN and HSE06 on the channel's crystal (8 atoms): 8 s on 16 vCPUs (Intel Xeon).", "melt, quench and vibrations of the glass with PET-MAD, 6 runs (99 atoms): 1,060 to 2,200 s each on 4 vCPUs (AMD EPYC, Intel Xeon).", "r²SCAN relaxation of the glass in the DFT code, 6 runs (99 atoms): 220 to 513 s each on 16 vCPUs (AMD EPYC, Intel Xeon).", "levels of the glass in the DFT code, once with HSE06 and twice with dielectric-dependent PBE0, 6 runs (99 atoms): 176 to 459 s each on 16 vCPUs (AMD EPYC, Intel Xeon).", "melt and quench of the insulator on the channel with PET-MAD, 10 runs (273 atoms): 1,175 to 2,125 s each on 16 vCPUs (AMD EPYC, Intel Xeon).", "r²SCAN relaxation of the stack in the DFT code, 10 runs (369 atoms): 215 to 579 s each on 16 vCPUs (AMD EPYC, Intel Xeon)."]}